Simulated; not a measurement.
{"formula": "VAg2Au8", "space_group": "P-1", "property": "Mössbauer parameters", "of": {"nucleus": "197Au"}, "method": {"name": "r²SCAN", "program": "dft", "known_error": "Those of linear gold(I) were 11 to 38% too small, and those of square-planar gold(III) up to 1.9 mm/s off, most of all where the measured one is near zero. These runs use the DFT code's usual PAW data, as the ground state did."}, "notes": ["The hyperfine field rests on the calculated magnetic order, leaves out its orbital and dipolar parts, which can be as large, and isn't given as a value. It has hardly been tested at this nucleus, and may be several times off.", "Spin–orbit coupling is left out, which can move the gradients at and beside Au. In our tests it moved some heavy elements' by next to nothing, and Bi's in Bi₂Se₃ by over half.", "The gradients are those of the magnetic state, whose order, uneven filling of the orbitals or slight distortion can give a site a gradient or an asymmetry that the structure's symmetry forbids.", "The remaining notes are on the crystal's structure and ground state.", "r²SCAN can give a metal moments that are too large, or that the real one lacks, and can choose the wrong order."], "caution": "Some of these results are doubtful; see the notes after them.", "values": {"sites": {"Au1": {"isomer_shift_mm_per_s": null, "quadrupole_splitting_mm_per_s": -0.65, "Vzz_1e21_V_per_m2": -6.13, "asymmetry": 0.09, "Vzz_axis": "towards a neighbouring Au", "contact_hyperfine_field_T": null}, "Au2": {"isomer_shift_mm_per_s": null, "quadrupole_splitting_mm_per_s": 0.65, "Vzz_1e21_V_per_m2": 5.9, "asymmetry": 0.51, "Vzz_axis": "along its bonds to Ag and V", "contact_hyperfine_field_T": null}, "Au3": {"isomer_shift_mm_per_s": null, "quadrupole_splitting_mm_per_s": -0.43, "Vzz_1e21_V_per_m2": -3.72, "asymmetry": 0.8, "Vzz_axis": "towards a neighbouring Au", "contact_hyperfine_field_T": null}, "Au4": {"isomer_shift_mm_per_s": null, "quadrupole_splitting_mm_per_s": 0.68, "Vzz_1e21_V_per_m2": 6.06, "asymmetry": 0.6, "Vzz_axis": "at 85° to its shortest bond (to Au)", "contact_hyperfine_field_T": null}}}, "structure": {"cell": {"a": 5.001, "b": 5.016, "c": 7.723, "alpha": 95.97, "beta": 91.7, "gamma": 98.61}, "sites": [["V", "1a", 0, 0, 0], ["Ag", "2i", 0.3678, 0.1866, 0.7258], ["Au", "2i", 0.0845, 0.5432, 0.1758], ["Au", "2i", 0.1709, 0.0876, 0.3559], ["Au", "2i", 0.2751, 0.6376, 0.5414], ["Au", "2i", 0.4588, 0.7382, 0.9104]], "relaxed_in": "r²SCAN", "starting_structure": "a calculated one from the Alexandria database"}, "ground_state": {"method": "r²SCAN", "program": "dft", "energy_above_hull_meV_per_atom": 32, "magnetic_order": "antiferromagnetic"}, "notes_on_the_results": {"notes": ["The parameters are for atoms at rest. Velocities are for the γ ray of 77.3 keV. The splitting has the sign of eQVzz, for the ground level's tabulated quadrupole moment Q of +547 mb (Stone, IAEA, INDC(NDS)-0833, 2021). A site's number counts its element's sites in the structure's order.", "At Au1 the isomer shift comes out as +0.89 mm/s.", "At Au1 the calculation gives a contact hyperfine field of size 7.8 T.", "At Au2 the isomer shift comes out as +0.75 mm/s.", "At Au2 the calculation gives a contact hyperfine field of size 11.5 T.", "At Au3 the isomer shift comes out as −0.23 mm/s.", "At Au3, a coarser mesh of k-points changes the quadrupole splitting by 0.02 mm/s.", "At Au3 the calculation gives a contact hyperfine field of size 5.7 T.", "At Au4 the isomer shift comes out as +0.86 mm/s.", "At Au4 the calculation gives a contact hyperfine field of size 0.7 T.", "By Löwdin's projections in the DFT code, Au1's d orbitals hold 9.74 electrons, and dxy + dx²−y² − (dxz + dyz)/2 − dz² is +0.01, with z along the axis of Vzz; Au2's d orbitals hold 9.76 electrons, and dxy + dx²−y² − (dxz + dyz)/2 − dz² is +0.02, with z along the axis of Vzz; Au4's d orbitals hold 9.75 electrons, and dxy + dx²−y² − (dxz + dyz)/2 − dz² is +0.01, with z along the axis of Vzz. These counts move charge from anions to cations, so they compare only between sites with like neighbours, and to about 0.03 electron. A positive imbalance makes Vzz more positive, but uneven p orbitals, which aren't counted, often outweigh it.", "The isomer shift is against a source in Pt, from the density at the nucleus by a straight line that is fitted to the measured shifts of 12 sites. It misses those by nearly a fifth of their range, so the shift isn't given as a value."]}, "run_times": {"this_property": ["r²SCAN single point with electric field gradients (22 atoms, 560 k-points, spin-polarised): 11 min on 60 vCPUs (Intel Xeon).", "r²SCAN single point with electric field gradients on a coarser k-mesh as a check (22 atoms, 270 k-points, spin-polarised): 9.4 min on 16 vCPUs (Intel Xeon).", "r²SCAN single point (22 atoms, 270 k-points, spin-polarised): 3.9 min on 16 vCPUs (AMD EPYC).", "Together these used 15 vCPU-hours."]}}